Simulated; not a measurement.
{"material": "ZrW₂ on diamond(111)", "family": "contacts to diamond", "design": {"semiconductor": "diamond", "face": "(111)", "contact": "ZrW2", "termination": null}, "name": "ZrW₂ on diamond(111)", "semiconductor": "diamond", "semiconductor_face": "(111)", "contact": "ZrW2", "contact_structure": "relaxed from COD 1540828", "contact_space_group": "Fd-3m", "spin": "none, so any magnetic order is left out", "terminating_element": null, "segregated_element": null, "method": "Periodic cells of alternating semiconductor and contact, each with two interfaces and its own orientation of the contact, which takes the strain. The learned potential PET-MAD chose each cell's endings and arrangement. Our DFT code then relaxed all but the semiconductor's middle in r²SCAN (PAW, 480 eV). A barrier joins r²SCAN's Fermi level to the bulk's HSE06 band edges through the electrostatic potential in that middle, with spin–orbit coupling in the valence edge. It and the interface energy are means of the cell's two interfaces. The interface energy is against the bulk semiconductor and the strained contact, whose strain energy is the learned potential's, at the chemical potentials given, which are in the middle of any range that is left free, and against the pure element for any added atoms. That with no reservoir has each cell at the potentials that favour it least, of those that the two crystals allow. A relaxation has settled once its forces are under 0.12 eV/Å and the next step promises under 0.03 eV, or once they are under 0.35 eV/Å and two steps have gained under 0.03 eV.", "check_against_measurements": {"summary": "This method failed its comparison with measurements on such contacts. Against published hole barriers of 38 contacts on bare or terminated diamond, it was 0.62 eV off (root mean square), and 0.31 eV too high on average. The difference between two contacts or terminations was 0.66 eV off, which ties with the 0.67 eV of predicting none. Compounds and interface energies are unchecked. That comparison came before terminated faces were made to keep their order, and a rerun of most of those cases was no better. The calculated gap is 5.30 eV, against a measured 5.47 (as quoted by Baumann and Nemanich, Journal of Applied Physics 83, 2072, 1998). So these values are this method's, and aren't known to be a real contact's.", "properties": {}}, "notes": ["every interface is clean and at 0 K; the search lets the outer 3 to 4 Å of each crystal mix, which for a reactive metal can take up most or all of the contact, as that may be only 11 Å thick", "the search is short and can miss the lowest arrangement, and the barriers have no image lowering or band bending", "the k-mesh is shifted to leave out the zone's centre, so states at a band's very edge aren't sampled; a negative barrier means that the Fermi level lies in the band, and its size is rough", "VASP supplied the band edges' small steps from the k-mesh to the true extrema, and the spin–orbit shift"], "electron_barrier_eV": 3.98, "hole_barrier_eV": 1.32, "hse06_band_gap_eV": 5.3, "interface_energy_J_per_m2": 3.26, "interface_energy_with_no_reservoir_J_per_m2": 3.31, "values_are": "means over the cells", "cells_without_a_result": 0, "barrier_standard_error_eV": 0.1, "barrier_standard_error_is": "from the 0.14 eV by which such a contact's cells usually scatter", "chemical_potentials_against_the_elements_eV": {"C": 0.0, "Zr": -0.21, "W": -0.1}, "cells": [{"contact_face": "(311)", "contact_strains_percent": [-2.5, -6.7], "area_angstrom2": 43.9, "formula": "C160W23Zr12", "electron_barrier_eV": 3.97, "hole_barrier_eV": 1.33, "interface_energy_J_per_m2": 3.24, "k_mesh": [6, 4, 1], "largest_force_eV_per_angstrom": 0.312, "relaxation_settled": true, "thickest_mixed_layer_angstrom": 0.0, "contact_atoms": 35, "contact_atoms_over_3.6_angstrom_from_the_semiconductors": 23, "structure_from_the_learned_potential": {"lattice_angstrom": [[-5.035, 0.0, 0.0], [2.518, -8.722, 0.0], [1.244, -3.697, 34.865]], "species": ["Zr", "W", "W", "W", "Zr", "W", "Zr", "W", "Zr", "W", "W", "C", "C", "C", "C", "C", "C", "C", "C", "C", "C", "C", "C", "C", "C", "C", "C", "C", "C", "C", "C", "C", "C", "C", "C", "C", "C", "C", "C", "C", "C", "C", "C", "C", "C", "C", "C", "C", "C", "C", "C", "C", "C", "C", "C", "C", "C", "C", "C", "C", "C", "C", "C", "C", "C", "C", "C", "C", "C", "C", "C", "C", "C", "C", "C", "C", "C", "C", "C", "C", "C", "C", "C", "C", "C", "C", "C", "C", "C", "C", "C", "C", "C", "C", "C", "C", "C", "C", "C", "C", "C", "C", "C", "C", "C", "C", "C", "C", "C", "C", "C", "C", "C", "C", "C", "C", "C", "C", "C", "C", "C", "C", "C", "C", "C", "C", "C", "C", "C", "C", "C", "C", "C", "C", "C", "C", "C", "C", "C", "C", "C", "C", "C", "C", "C", "C", "C", "C", "C", "C", "C", "C", "C", "C", "C", "C", "C", "C", "C", "C", "C", "C", "C", "C", "C", "C", "C", "C", "C", "C", "C", "W", "W", "Zr", "W", "Zr", "W", "Zr", "W", "W", "W", "Zr", "W", "Zr", "W", "W", "W", "Zr", "W", "Zr", "W", "W", "W", "Zr", "W"], "cartesian_positions_angstrom": [[0.008, -6.591, -15.214], [-3.761, -3.782, -14.849], [-1.255, -3.78, -14.85], [-2.509, -8.158, -14.845], [-2.509, -0.998, -14.557], [-2.51, -5.818, -13.778], [0.007, -1.856, -12.656], [-2.51, -3.341, -12.431], [0.007, -5.242, -12.414], [-1.247, -7.857, -12.393], [1.258, -7.857, -12.393], [-1.285, -2.223, -10.575], [-3.746, -2.226, -10.572], [-2.516, -8.728, -10.566], [0.003, -8.71, -10.554], [-1.253, -6.544, -10.527], [1.26, -6.541, -10.528], [-2.514, -4.344, -10.489], [0.001, -4.341, -10.409], [0.003, -1.488, -10.12], [-2.514, -5.806, -10.08], [-2.515, -1.463, -10.086], [1.259, -7.988, -10.037], [-1.253, -7.991, -10.036], [0.003, -5.823, -10.016], [-3.769, -3.639, -9.975], [-1.261, -3.635, -9.977], [-0.0, -1.464, -8.501], [-2.512, -5.802, -8.484], [-2.524, -1.457, -8.491], [-1.264, -7.993, -8.469], [1.261, -8.007, -8.468], [0.003, -5.824, -8.45], [-1.267, -3.629, -8.438], [-3.77, -3.615, -8.436], [-1.263, -0.743, -7.979], [-3.779, -0.729, -7.983], [0.003, -7.28, -7.958], [-2.522, -7.258, -7.97], [-1.254, -5.09, -7.945], [1.265, -5.08, -7.961], [-0.005, -2.902, -7.947], [-2.514, -2.902, -7.932], [-3.785, -0.729, -6.427], [-1.256, -0.732, -6.424], [0.004, -7.268, -6.414], [0.003, -2.9, -6.406], [-1.257, -5.093, -6.407], [-2.518, -7.27, -6.42], [1.264, -5.085, -6.42], [-2.523, -2.9, -6.398], [-2.521, -0.005, -5.916], [-5.038, 0.0, -5.91], [1.264, -6.536, -5.906], [-1.261, -6.546, -5.901], [0.004, -4.362, -5.9], [-1.258, -2.179, -5.894], [-2.512, -4.362, -5.897], [-3.778, -2.173, -5.887], [-2.518, 0.006, -4.373], [1.257, -6.547, -4.369], [2.517, -8.723, -4.367], [-1.261, -6.541, -4.363], [-0.006, -4.362, -4.362], [-1.264, -2.174, -4.357], [-2.518, -4.362, -4.362], [-3.78, -2.178, -4.352], [-0.003, -1.454, -3.848], [1.257, -7.996, -3.851], [0.0, -5.818, -3.851], [-2.522, -1.443, -3.852], [-1.259, -7.994, -3.853], [-2.523, -5.816, -3.852], [-3.781, -3.638, -3.852], [-1.261, -3.631, -3.85], [0.0, -1.454, -2.313], [1.259, -7.995, -2.313], [0.0, -5.814, -2.313], [-2.518, -1.454, -2.313], [-1.259, -7.995, -2.313], [-2.518, -5.814, -2.313], [-3.777, -3.634, -2.313], [-1.259, -3.634, -2.313], [-3.777, -0.727, -1.799], [-2.518, -7.268, -1.799], [1.259, -5.088, -1.799], [-1.259, -0.727, -1.799], [0.0, -7.268, -1.799], [-1.259, -5.088, -1.799], [-2.518, -2.907, -1.799], [0.0, -2.907, -1.799], [-3.777, -0.727, -0.257], [-2.518, -7.268, -0.257], [1.259, -5.088, -0.257], [-1.259, -0.727, -0.257], [0.0, -7.268, -0.257], [-1.259, -5.088, -0.257], [-2.518, -2.907, -0.257], [0.0, -2.907, -0.257], [-2.518, 0.0, 0.257], [-1.259, -6.541, 0.257], [-2.518, -4.361, 0.257], [0.0, 0.0, 0.257], [1.259, -6.541, 0.257], [0.0, -4.361, 0.257], [-1.259, -2.18, 0.257], [-3.777, -2.18, 0.257], [-2.518, 0.0, 1.799], [-1.259, -6.541, 1.799], [-2.518, -4.361, 1.799], [0.0, 0.0, 1.799], [1.259, -6.541, 1.799], [0.0, -4.361, 1.799], [-1.259, -2.18, 1.799], [-3.777, -2.18, 1.799], [1.259, -7.995, 2.313], [0.0, -5.814, 2.313], [-1.259, -3.634, 2.313], [-1.259, -7.995, 2.313], [-2.518, -5.814, 2.313], [-3.777, -3.634, 2.313], [0.0, -1.454, 2.313], [-2.518, -1.454, 2.313], [1.256, -7.994, 3.853], [-0.006, -5.818, 3.846], [-1.269, -3.632, 3.855], [-1.261, -7.997, 3.853], [-2.515, -5.819, 3.848], [-3.779, -3.639, 3.847], [-0.004, -1.452, 3.85], [-2.528, -1.454, 3.856], [-1.268, -0.726, 4.361], [-2.529, -2.902, 4.372], [-1.261, -5.092, 4.364], [1.258, -5.1, 4.35], [-0.006, -7.269, 4.369], [-3.781, -0.726, 4.369], [-0.002, -2.904, 4.363], [-2.516, -7.269, 4.375], [1.26, -5.099, 5.885], [-2.519, -2.905, 5.911], [-1.27, -0.721, 5.91], [-1.259, -5.085, 5.902], [-0.005, -2.908, 5.9], [-0.011, -7.26, 5.924], [-3.78, -0.73, 5.917], [-2.523, -7.268, 5.931], [-2.528, -4.366, 6.383], [0.011, -4.367, 6.383], [-1.259, -2.172, 6.403], [-0.009, -8.715, 6.412], [2.514, -8.721, 6.413], [-3.783, -2.187, 6.424], [1.253, -6.548, 6.438], [-1.268, -6.53, 6.441], [-2.531, -4.36, 7.915], [0.003, -4.354, 7.92], [-1.254, -2.172, 7.961], [-0.002, -0.012, 7.982], [-2.515, -0.009, 7.982], [-3.778, -2.193, 8.015], [1.252, -6.54, 8.029], [-1.261, -6.511, 8.059], [-1.268, -3.653, 8.345], [-3.776, -3.653, 8.436], [-0.0, -1.456, 8.472], [-2.515, -1.46, 8.467], [1.261, -8.015, 8.501], [-2.549, -5.776, 8.512], [-1.261, -7.991, 8.515], [0.024, -5.773, 8.513], [-0.011, -0.144, 10.34], [-2.516, -0.143, 10.34], [-1.264, -2.759, 10.358], [1.254, -4.662, 10.377], [-1.261, -6.144, 10.604], [-3.78, -2.183, 11.724], [1.256, -6.999, 12.502], [-1.26, -8.561, 12.789], [-2.526, -4.22, 12.795], [0.003, -4.219, 12.797], [-1.261, -1.409, 13.158], [-1.261, -6.214, 13.971], [-3.781, -2.264, 14.938], [-0.003, -8.204, 15.204], [-1.263, -3.849, 15.201], [-2.522, -8.202, 15.204], [1.256, -5.433, 15.501], [-1.262, -1.487, 16.406], [-1.265, -6.264, 17.311], [-0.005, -3.496, 17.605], [1.254, -7.845, 17.608], [-2.523, -3.494, 17.605], [-3.781, -0.711, 17.873], [1.255, -5.483, 18.842]]}, "structure_relaxed_in_r2scan": {"lattice_angstrom": [[-5.035, 0.0, 0.0], [2.518, -8.722, 0.0], [1.243, -3.658, 34.914]], "species": ["Zr", "W", "W", "W", "Zr", "W", "Zr", "W", "Zr", "W", "W", "C", "C", "C", "C", "C", "C", "C", "C", "C", "C", "C", "C", "C", "C", "C", "C", "C", "C", "C", "C", "C", "C", "C", "C", "C", "C", "C", "C", "C", "C", "C", "C", "C", "C", "C", "C", "C", "C", "C", "C", "C", "C", "C", "C", "C", "C", "C", "C", "C", "C", "C", "C", "C", "C", "C", "C", "C", "C", "C", "C", "C", "C", "C", "C", "C", "C", "C", "C", "C", "C", "C", "C", "C", "C", "C", "C", "C", "C", "C", "C", "C", "C", "C", "C", "C", "C", "C", "C", "C", "C", "C", "C", "C", "C", "C", "C", "C", "C", "C", "C", "C", "C", "C", "C", "C", "C", "C", "C", "C", "C", "C", "C", "C", "C", "C", "C", "C", "C", "C", "C", "C", "C", "C", "C", "C", "C", "C", "C", "C", "C", "C", "C", "C", "C", "C", "C", "C", "C", "C", "C", "C", "C", "C", "C", "C", "C", "C", "C", "C", "C", "C", "C", "C", "C", "C", "C", "C", "C", "C", "C", "W", "W", "Zr", "W", "Zr", "W", "Zr", "W", "W", "W", "Zr", "W", "Zr", "W", "W", "W", "Zr", "W", "Zr", "W", "W", "W", "Zr", "W"], "cartesian_positions_angstrom": [[0.002, -6.603, -15.192], [-3.773, -3.791, -14.85], [-1.257, -3.788, -14.845], [-2.518, -8.177, -14.856], [-2.518, -1.011, -14.627], [-2.516, -5.812, -13.702], [-0.005, -1.892, -12.691], [-2.524, -3.272, -12.447], [0.001, -5.253, -12.387], [-1.253, -7.874, -12.432], [1.255, -7.87, -12.435], [-1.287, -2.219, -10.584], [-3.75, -2.217, -10.584], [-2.519, -8.72, -10.585], [0.0, -8.699, -10.555], [-1.261, -6.538, -10.536], [1.261, -6.537, -10.536], [-2.518, -4.35, -10.5], [-0.002, -4.326, -10.423], [-0.002, -1.479, -10.123], [-2.517, -5.806, -10.089], [-2.518, -1.453, -10.098], [1.253, -7.981, -10.037], [-1.254, -7.982, -10.038], [-0.001, -5.815, -10.017], [-3.776, -3.636, -10.0], [-1.263, -3.636, -9.994], [0.003, -1.458, -8.511], [-2.519, -5.812, -8.489], [-2.516, -1.452, -8.499], [-1.261, -8.0, -8.476], [1.263, -8.002, -8.477], [0.001, -5.82, -8.46], [-1.266, -3.628, -8.442], [-3.768, -3.625, -8.449], [-1.256, -0.731, -7.992], [-3.775, -0.731, -7.989], [0.001, -7.274, -7.972], [-2.518, -7.268, -7.979], [-1.26, -5.091, -7.962], [1.258, -5.085, -7.964], [0.002, -2.902, -7.959], [-2.518, -2.899, -7.95], [-3.778, -0.728, -6.432], [-1.252, -0.726, -6.436], [0.0, -7.275, -6.423], [0.005, -2.895, -6.409], [-1.26, -5.09, -6.416], [-2.516, -7.273, -6.428], [1.261, -5.091, -6.418], [-2.517, -2.892, -6.41], [-2.514, -0.008, -5.917], [-5.033, -0.002, -5.917], [1.262, -6.547, -5.912], [-1.261, -6.545, -5.914], [0.0, -4.357, -5.913], [-1.257, -2.171, -5.906], [-2.517, -4.353, -5.908], [-3.774, -2.171, -5.899], [-2.516, -0.003, -4.371], [1.257, -6.544, -4.368], [2.517, -8.726, -4.371], [-1.259, -6.545, -4.368], [-0.002, -4.356, -4.368], [-1.259, -2.175, -4.364], [-2.516, -4.359, -4.364], [-3.776, -2.176, -4.359], [-0.0, -1.455, -3.852], [1.259, -7.996, -3.856], [0.0, -5.811, -3.857], [-2.517, -1.451, -3.854], [-1.258, -7.999, -3.856], [-2.519, -5.815, -3.857], [-3.777, -3.634, -3.857], [-1.258, -3.629, -3.856], [0.0, -1.454, -2.313], [1.259, -7.995, -2.313], [0.0, -5.814, -2.313], [-2.518, -1.454, -2.313], [-1.259, -7.995, -2.313], [-2.518, -5.814, -2.313], [-3.777, -3.634, -2.313], [-1.259, -3.634, -2.313], [-3.777, -0.727, -1.799], [-2.518, -7.268, -1.799], [1.259, -5.088, -1.799], [-1.259, -0.727, -1.799], [0.0, -7.268, -1.799], [-1.259, -5.088, -1.799], [-2.518, -2.907, -1.799], [0.0, -2.907, -1.799], [-3.777, -0.727, -0.257], [-2.518, -7.268, -0.257], [1.259, -5.088, -0.257], [-1.259, -0.727, -0.257], [0.0, -7.268, -0.257], [-1.259, -5.088, -0.257], [-2.518, -2.907, -0.257], [0.0, -2.907, -0.257], [-2.518, 0.0, 0.257], [-1.259, -6.541, 0.257], [-2.518, -4.361, 0.257], [0.0, 0.0, 0.257], [1.259, -6.541, 0.257], [0.0, -4.361, 0.257], [-1.259, -2.18, 0.257], [-3.777, -2.18, 0.257], [-2.518, 0.0, 1.799], [-1.259, -6.541, 1.799], [-2.518, -4.361, 1.799], [0.0, 0.0, 1.799], [1.259, -6.541, 1.799], [0.0, -4.361, 1.799], [-1.259, -2.18, 1.799], [-3.777, -2.18, 1.799], [1.259, -7.995, 2.313], [0.0, -5.814, 2.313], [-1.259, -3.634, 2.313], [-1.259, -7.995, 2.313], [-2.518, -5.814, 2.313], [-3.777, -3.634, 2.313], [0.0, -1.454, 2.313], [-2.518, -1.454, 2.313], [1.257, -7.99, 3.86], [-0.002, -5.818, 3.855], [-1.256, -3.635, 3.858], [-1.26, -7.996, 3.86], [-2.519, -5.816, 3.857], [-3.777, -3.636, 3.854], [0.004, -1.452, 3.855], [-2.518, -1.453, 3.855], [-1.257, -0.722, 4.364], [-2.518, -2.907, 4.363], [-1.259, -5.092, 4.362], [1.256, -5.094, 4.362], [-0.004, -7.267, 4.377], [-3.775, -0.725, 4.368], [0.002, -2.904, 4.363], [-2.516, -7.267, 4.374], [1.258, -5.093, 5.902], [-2.52, -2.908, 5.909], [-1.259, -0.723, 5.914], [-1.259, -5.092, 5.909], [0.001, -2.904, 5.908], [0.002, -7.263, 5.936], [-3.773, -0.723, 5.918], [-2.517, -7.261, 5.934], [-2.524, -4.368, 6.392], [0.005, -4.365, 6.391], [-1.26, -2.177, 6.402], [-0.001, -8.715, 6.421], [2.522, -8.717, 6.415], [-3.776, -2.177, 6.428], [1.26, -6.54, 6.445], [-1.257, -6.536, 6.454], [-2.524, -4.358, 7.943], [0.0, -4.362, 7.942], [-1.257, -2.175, 7.96], [-0.004, -0.009, 7.978], [-2.513, -0.011, 7.98], [-3.777, -2.186, 8.029], [1.26, -6.547, 8.043], [-1.262, -6.521, 8.066], [-1.26, -3.666, 8.363], [-3.781, -3.641, 8.442], [0.003, -1.453, 8.48], [-2.52, -1.454, 8.48], [1.258, -8.022, 8.5], [-2.546, -5.778, 8.527], [-1.258, -7.999, 8.531], [0.026, -5.782, 8.527], [-0.007, -0.12, 10.375], [-2.514, -0.124, 10.379], [-1.261, -2.741, 10.329], [1.264, -4.722, 10.39], [-1.255, -6.103, 10.634], [-3.779, -2.182, 11.645], [1.259, -6.984, 12.57], [-1.259, -8.54, 12.799], [-2.522, -4.204, 12.793], [-0.003, -4.208, 12.788], [-1.262, -1.392, 13.136], [-1.264, -6.186, 14.012], [-3.784, -2.231, 14.913], [-0.007, -8.184, 15.231], [-1.263, -3.823, 15.209], [-2.523, -8.188, 15.231], [1.252, -5.412, 15.531], [-1.267, -1.466, 16.428], [-1.269, -6.241, 17.326], [-0.01, -3.469, 17.626], [1.246, -7.831, 17.648], [-2.529, -3.466, 17.626], [-3.786, -0.701, 17.943], [1.247, -5.467, 18.845]]}}, {"contact_face": "(311)", "contact_strains_percent": [-2.5, -6.7], "area_angstrom2": 43.9, "formula": "C144W22Zr13", "electron_barrier_eV": 3.99, "hole_barrier_eV": 1.31, "interface_energy_J_per_m2": 3.29, "rough_electron_barriers_at_the_semiconductors_upper_and_lower_faces_from_the_field_in_its_middle_eV": [4.04, 3.94], "k_mesh": [6, 4, 1], "largest_force_eV_per_angstrom": 0.301, "relaxation_settled": true, "thickest_mixed_layer_angstrom": 0.0, "contact_atoms": 35, "contact_atoms_over_3.6_angstrom_from_the_semiconductors": 23, "structure_from_the_learned_potential": {"lattice_angstrom": [[-5.035, 0.0, 0.0], [2.518, -8.722, 0.0], [2.509, -3.561, 32.946]], "species": ["Zr", "W", "W", "W", "Zr", "W", "Zr", "Zr", "W", "W", "Zr", "C", "C", "C", "C", "C", "C", "C", "C", "C", "C", "C", "C", "C", "C", "C", "C", "C", "C", "C", "C", "C", "C", "C", "C", "C", "C", "C", "C", "C", "C", "C", "C", "C", "C", "C", "C", "C", "C", "C", "C", "C", "C", "C", "C", "C", "C", "C", "C", "C", "C", "C", "C", "C", "C", "C", "C", "C", "C", "C", "C", "C", "C", "C", "C", "C", "C", "C", "C", "C", "C", "C", "C", "C", "C", "C", "C", "C", "C", "C", "C", "C", "C", "C", "C", "C", "C", "C", "C", "C", "C", "C", "C", "C", "C", "C", "C", "C", "C", "C", "C", "C", "C", "C", "C", "C", "C", "C", "C", "C", "C", "C", "C", "C", "C", "C", "C", "C", "C", "C", "C", "C", "C", "C", "C", "C", "C", "C", "C", "C", "C", "C", "C", "C", "C", "C", "C", "C", "C", "C", "C", "C", "C", "C", "C", "W", "W", "W", "Zr", "Zr", "W", "Zr", "W", "W", "W", "Zr", "W", "Zr", "W", "W", "W", "Zr", "W", "Zr", "W", "W", "W", "Zr", "W"], "cartesian_positions_angstrom": [[-3.78, -3.946, -13.273], [-2.521, -6.767, -12.897], [-0.006, -6.766, -12.896], [-1.262, -2.382, -12.876], [-3.783, -0.837, -12.595], [-1.265, -4.696, -11.882], [-1.27, -0.168, -10.72], [1.251, -5.333, -10.409], [-0.005, -2.743, -10.368], [-2.52, -2.74, -10.368], [-1.269, -6.907, -10.227], [-3.779, -3.618, -8.507], [-0.008, -1.455, -8.503], [-2.514, -1.452, -8.503], [-1.259, -3.602, -8.486], [1.263, -7.982, -8.468], [-2.511, -5.825, -8.474], [-0.011, -5.83, -8.473], [-1.257, -8.04, -8.388], [-1.26, -5.075, -8.02], [-1.26, -0.724, -8.018], [1.256, -5.1, -8.014], [-3.78, -0.747, -8.004], [-0.007, -2.892, -7.986], [-2.511, -2.892, -7.986], [0.004, -7.281, -7.96], [-2.517, -7.277, -7.961], [-1.252, -5.086, -6.43], [1.265, -5.082, -6.43], [-3.777, -0.744, -6.424], [-1.259, -0.717, -6.424], [0.008, -2.904, -6.415], [-2.51, -2.898, -6.416], [0.002, -7.262, -6.398], [-2.523, -7.263, -6.397], [-2.51, -4.355, -5.923], [-1.251, -2.174, -5.918], [0.005, -4.359, -5.921], [-3.77, -2.18, -5.902], [1.257, -6.532, -5.904], [0.003, -0.004, -5.917], [-1.26, -6.541, -5.902], [-0.003, -8.725, -5.916], [-1.252, -2.177, -4.369], [-3.771, -2.179, -4.358], [-2.515, -4.358, -4.37], [-5.031, -0.0, -4.371], [1.259, -6.538, -4.363], [0.001, -4.36, -4.369], [-1.26, -6.534, -4.361], [0.001, -8.725, -4.369], [0.004, -1.45, -3.853], [1.259, -7.998, -3.858], [0.0, -5.812, -3.852], [-2.51, -1.452, -3.852], [-1.254, -7.994, -3.858], [-2.518, -5.811, -3.852], [-3.777, -3.635, -3.853], [-1.256, -3.633, -3.856], [0.0, -1.454, -2.313], [1.259, -7.995, -2.313], [0.0, -5.814, -2.313], [-2.518, -1.454, -2.313], [-1.259, -7.995, -2.313], [-2.518, -5.814, -2.313], [-3.777, -3.634, -2.313], [-1.259, -3.634, -2.313], [-3.777, -0.727, -1.799], [-2.518, -7.268, -1.799], [1.259, -5.088, -1.799], [-1.259, -0.727, -1.799], [0.0, -7.268, -1.799], [-1.259, -5.088, -1.799], [-2.518, -2.907, -1.799], [0.0, -2.907, -1.799], [-3.777, -0.727, -0.257], [-2.518, -7.268, -0.257], [1.259, -5.088, -0.257], [-1.259, -0.727, -0.257], [0.0, -7.268, -0.257], [-1.259, -5.088, -0.257], [-2.518, -2.907, -0.257], [0.0, -2.907, -0.257], [-2.518, 0.0, 0.257], [-1.259, -6.541, 0.257], [-2.518, -4.361, 0.257], [0.0, 0.0, 0.257], [1.259, -6.541, 0.257], [0.0, -4.361, 0.257], [-1.259, -2.18, 0.257], [-3.777, -2.18, 0.257], [-2.518, 0.0, 1.799], [-1.259, -6.541, 1.799], [-2.518, -4.361, 1.799], [0.0, 0.0, 1.799], [1.259, -6.541, 1.799], [0.0, -4.361, 1.799], [-1.259, -2.18, 1.799], [-3.777, -2.18, 1.799], [1.259, -7.995, 2.313], [0.0, -5.814, 2.313], [-1.259, -3.634, 2.313], [-1.259, -7.995, 2.313], [-2.518, -5.814, 2.313], [-3.777, -3.634, 2.313], [0.0, -1.454, 2.313], [-2.518, -1.454, 2.313], [1.257, -7.994, 3.859], [-0.0, -5.82, 3.847], [-1.262, -3.632, 3.856], [-1.263, -7.989, 3.859], [-2.52, -5.812, 3.848], [-3.777, -3.634, 3.856], [-0.002, -1.454, 3.853], [-2.516, -1.454, 3.853], [1.256, -5.095, 4.362], [-1.26, -0.725, 4.37], [-0.0, -2.903, 4.366], [-1.258, -5.094, 4.354], [-3.775, -0.726, 4.362], [-2.52, -2.902, 4.366], [-2.521, -7.262, 4.367], [-0.002, -7.268, 4.371], [1.249, -5.087, 5.897], [-1.264, -5.086, 5.895], [0.008, -2.897, 5.911], [-1.247, -0.727, 5.921], [-2.515, -2.911, 5.91], [-3.775, -0.724, 5.914], [-2.513, -7.259, 5.92], [0.001, -7.274, 5.922], [-2.526, -4.366, 6.393], [-0.005, -4.354, 6.391], [-2.513, -0.008, 6.415], [-5.026, 0.008, 6.416], [1.258, -6.545, 6.421], [-1.259, -2.18, 6.42], [-1.251, -6.533, 6.433], [-3.766, -2.173, 6.434], [-2.536, -4.34, 7.93], [-0.01, -4.346, 7.93], [0.002, -8.731, 7.988], [-0.011, -0.011, 7.988], [1.252, -6.544, 7.997], [-1.261, -2.18, 8.009], [-1.272, -6.512, 8.022], [-3.779, -2.179, 8.032], [-1.27, -3.648, 8.425], [-3.792, -3.64, 8.444], [0.03, -5.772, 8.464], [-2.568, -5.765, 8.465], [1.254, -8.013, 8.483], [-2.517, -1.457, 8.503], [-0.007, -1.459, 8.506], [-1.265, -7.995, 8.508], [-2.531, -0.144, 10.346], [-0.004, -0.146, 10.347], [1.248, -4.699, 10.374], [-1.268, -6.176, 10.379], [-1.271, -2.825, 10.631], [1.249, -6.94, 11.779], [-3.784, -2.09, 12.498], [-1.267, -0.524, 12.822], [-2.534, -4.859, 12.827], [-0.006, -4.859, 12.831], [-1.268, -7.678, 13.198], [-1.27, -2.868, 14.0], [1.248, -6.822, 14.972], [-0.009, -0.886, 15.235], [-2.531, -0.887, 15.236], [-1.27, -5.227, 15.236], [-3.789, -3.651, 15.531], [-1.271, -7.595, 16.437], [-1.271, -2.824, 17.342], [-0.014, -5.581, 17.638], [-2.53, -5.581, 17.638], [-3.789, -1.239, 17.638], [1.246, -8.37, 17.892], [-3.79, -3.596, 18.883]]}, "structure_relaxed_in_r2scan": {"lattice_angstrom": [[-5.035, 0.0, 0.0], [2.518, -8.722, 0.0], [2.526, -3.566, 33.0]], "species": ["Zr", "W", "W", "W", "Zr", "W", "Zr", "Zr", "W", "W", "Zr", "C", "C", "C", "C", "C", "C", "C", "C", "C", "C", "C", "C", "C", "C", "C", "C", "C", "C", "C", "C", "C", "C", "C", "C", "C", "C", "C", "C", "C", "C", "C", "C", "C", "C", "C", "C", "C", "C", "C", "C", "C", "C", "C", "C", "C", "C", "C", "C", "C", "C", "C", "C", "C", "C", "C", "C", "C", "C", "C", "C", "C", "C", "C", "C", "C", "C", "C", "C", "C", "C", "C", "C", "C", "C", "C", "C", "C", "C", "C", "C", "C", "C", "C", "C", "C", "C", "C", "C", "C", "C", "C", "C", "C", "C", "C", "C", "C", "C", "C", "C", "C", "C", "C", "C", "C", "C", "C", "C", "C", "C", "C", "C", "C", "C", "C", "C", "C", "C", "C", "C", "C", "C", "C", "C", "C", "C", "C", "C", "C", "C", "C", "C", "C", "C", "C", "C", "C", "C", "C", "C", "C", "C", "C", "C", "W", "W", "W", "Zr", "Zr", "W", "Zr", "W", "W", "W", "Zr", "W", "Zr", "W", "W", "W", "Zr", "W", "Zr", "W", "W", "W", "Zr", "W"], "cartesian_positions_angstrom": [[-3.78, -3.958, -13.263], [-2.518, -6.792, -12.894], [-0.004, -6.793, -12.896], [-1.26, -2.395, -12.917], [-3.781, -0.871, -12.641], [-1.259, -4.723, -11.86], [-1.266, -0.198, -10.728], [1.254, -5.333, -10.406], [0.004, -2.704, -10.432], [-2.525, -2.707, -10.428], [-1.266, -6.913, -10.211], [-3.776, -3.606, -8.518], [-0.005, -1.456, -8.502], [-2.511, -1.458, -8.502], [-1.257, -3.602, -8.486], [1.258, -7.986, -8.494], [-2.493, -5.826, -8.462], [-0.021, -5.824, -8.463], [-1.257, -8.056, -8.387], [-1.258, -5.067, -8.009], [-1.258, -0.728, -8.008], [1.262, -5.09, -8.018], [-3.775, -0.759, -8.01], [-0.005, -2.892, -7.972], [-2.509, -2.894, -7.972], [0.003, -7.284, -7.975], [-2.522, -7.287, -7.974], [-1.254, -5.081, -6.425], [1.262, -5.086, -6.429], [-3.78, -0.738, -6.423], [-1.26, -0.726, -6.429], [0.007, -2.911, -6.411], [-2.522, -2.907, -6.411], [-0.001, -7.27, -6.411], [-2.517, -7.268, -6.409], [-2.513, -4.358, -5.916], [-1.256, -2.182, -5.918], [0.003, -4.36, -5.912], [-3.776, -2.179, -5.908], [1.258, -6.542, -5.916], [-0.001, -0.003, -5.915], [-1.259, -6.541, -5.914], [-0.004, -8.727, -5.918], [-1.259, -2.182, -4.371], [-3.776, -2.177, -4.366], [-2.52, -4.358, -4.364], [-5.033, -0.004, -4.367], [1.259, -6.54, -4.364], [0.006, -4.358, -4.36], [-1.261, -6.541, -4.367], [-0.005, -8.728, -4.371], [-0.001, -1.457, -3.856], [1.256, -7.999, -3.858], [-0.003, -5.815, -3.857], [-2.516, -1.458, -3.854], [-1.259, -7.994, -3.855], [-2.517, -5.812, -3.856], [-3.774, -3.625, -3.852], [-1.258, -3.634, -3.855], [0.0, -1.454, -2.313], [1.259, -7.995, -2.313], [0.0, -5.814, -2.313], [-2.518, -1.454, -2.313], [-1.259, -7.995, -2.313], [-2.518, -5.814, -2.313], [-3.777, -3.634, -2.313], [-1.259, -3.634, -2.313], [-3.777, -0.727, -1.799], [-2.518, -7.268, -1.799], [1.259, -5.088, -1.799], [-1.259, -0.727, -1.799], [0.0, -7.268, -1.799], [-1.259, -5.088, -1.799], [-2.518, -2.907, -1.799], [0.0, -2.907, -1.799], [-3.777, -0.727, -0.257], [-2.518, -7.268, -0.257], [1.259, -5.088, -0.257], [-1.259, -0.727, -0.257], [0.0, -7.268, -0.257], [-1.259, -5.088, -0.257], [-2.518, -2.907, -0.257], [0.0, -2.907, -0.257], [-2.518, 0.0, 0.257], [-1.259, -6.541, 0.257], [-2.518, -4.361, 0.257], [0.0, 0.0, 0.257], [1.259, -6.541, 0.257], [0.0, -4.361, 0.257], [-1.259, -2.18, 0.257], [-3.777, -2.18, 0.257], [-2.518, 0.0, 1.799], [-1.259, -6.541, 1.799], [-2.518, -4.361, 1.799], [0.0, 0.0, 1.799], [1.259, -6.541, 1.799], [0.0, -4.361, 1.799], [-1.259, -2.18, 1.799], [-3.777, -2.18, 1.799], [1.259, -7.995, 2.313], [0.0, -5.814, 2.313], [-1.259, -3.634, 2.313], [-1.259, -7.995, 2.313], [-2.518, -5.814, 2.313], [-3.777, -3.634, 2.313], [0.0, -1.454, 2.313], [-2.518, -1.454, 2.313], [1.262, -7.994, 3.86], [-0.003, -5.815, 3.854], [-1.259, -3.628, 3.855], [-1.262, -7.993, 3.856], [-2.52, -5.81, 3.854], [-3.78, -3.636, 3.855], [-0.002, -1.449, 3.855], [-2.518, -1.456, 3.856], [1.255, -5.091, 4.368], [-1.262, -0.726, 4.367], [0.002, -2.9, 4.364], [-1.26, -5.085, 4.362], [-3.776, -0.727, 4.363], [-2.522, -2.906, 4.367], [-2.515, -7.263, 4.37], [-0.002, -7.27, 4.365], [1.254, -5.086, 5.908], [-1.261, -5.081, 5.906], [-0.003, -2.9, 5.909], [-1.261, -0.735, 5.918], [-2.529, -2.901, 5.913], [-3.781, -0.727, 5.915], [-2.518, -7.267, 5.924], [-0.005, -7.269, 5.92], [-2.523, -4.355, 6.397], [-0.003, -4.352, 6.397], [-2.522, -0.002, 6.41], [-5.038, 0.0, 6.414], [1.255, -6.549, 6.423], [-1.266, -2.186, 6.424], [-1.26, -6.533, 6.434], [-3.783, -2.175, 6.438], [-2.523, -4.346, 7.944], [-0.0, -4.344, 7.944], [0.005, -8.732, 7.978], [-0.012, -0.01, 7.981], [1.254, -6.541, 8.007], [-1.265, -2.187, 8.003], [-1.263, -6.529, 8.024], [-3.784, -2.177, 8.041], [-1.263, -3.658, 8.458], [-3.78, -3.633, 8.458], [0.034, -5.771, 8.464], [-2.56, -5.772, 8.464], [1.254, -8.008, 8.481], [-2.518, -1.459, 8.501], [-0.012, -1.46, 8.503], [-1.262, -8.009, 8.512], [-2.534, -0.162, 10.382], [0.011, -0.165, 10.381], [1.263, -4.684, 10.4], [-1.26, -6.149, 10.362], [-1.255, -2.798, 10.638], [1.256, -6.936, 11.748], [-3.775, -2.089, 12.522], [-1.262, -0.527, 12.84], [-2.521, -4.848, 12.825], [0.003, -4.858, 12.828], [-1.26, -7.674, 13.191], [-1.26, -2.878, 14.03], [1.26, -6.836, 14.962], [0.005, -0.893, 15.251], [-2.517, -0.89, 15.249], [-1.258, -5.235, 15.247], [-3.775, -3.658, 15.542], [-1.257, -7.614, 16.467], [-1.254, -2.841, 17.359], [0.002, -5.606, 17.661], [-2.514, -5.608, 17.66], [-3.774, -1.264, 17.667], [1.262, -8.39, 17.96], [-3.77, -3.615, 18.898]]}}], "notes_on_the_results": {"notes": ["the search could add or remove atoms at the chemical potentials given, as if from a reservoir, and the interface energy includes what that gained; had the two crystals been their only source, with pure elements left over, the same cells would give 3.31 J/m², or less if those elements reacted in turn"]}, "run_times": ["structure search with the learned potential PET-MAD, 4 runs (93 to 195 atoms): 512 to 1,182 s each on 16 vCPUs (AMD EPYC, Intel Xeon).", "r²SCAN relaxation in our DFT code, 2 runs (179 to 195 atoms): 463 to 656 s each on 16 vCPUs (AMD EPYC).", "r²SCAN single point in our DFT code (195 atoms): 615 s on 16 vCPUs (AMD EPYC).", "r²SCAN single point in our DFT code (179 atoms): 113 s on 16 vCPUs (AMD EPYC)."]}